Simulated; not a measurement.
{"formula": "Na14Mn2O9", "space_group": "P-3", "property": "magnetocrystalline anisotropy and orbital moments", "method": {"name": "r²SCAN with spin–orbit coupling, in the projected form, by second variation", "program": "dft", "known_error": "On insulators with first-row d³ or high-spin d⁵ ions in our tests, it missed the measured anisotropy by up to 0.35 meV per magnetic atom. On eight of those in the DFT code, second variation missed by up to 0.13 meV, which was half of that crystal's measured value, and gave the wrong sign for one with a tiny anisotropy. r²SCAN has no unique form for spins that can tilt. On 60 random magnets with small cells, in the DFT code but with older PAW data and coarser k-meshes, the spin–orbit part in its multicollinear form, which we trust less, differed from the projected form's by a median of 21%, and had the other sign for 6. In the projected form, second variation came within 10% of self-consistent runs for 56 of the 58 of those that had both."}, "notes": ["The anisotropy is for 0 K, and includes the dipolar energy. We haven't tested the orbital moments against measurements.", "An element's sites are numbered as they come in the structure.", "The remaining notes are on the crystal's structure and ground state.", "In our tests on oxides of divalent Mn or Ni, the gap in r²SCAN with a U was mostly too narrow, by up to 1.8 eV.", "r²SCAN+U can choose the wrong magnetic order, or give one to a crystal that really has none."], "caution": "Some of these results are doubtful; see the notes after them.", "structure": {"cell": {"a": 6.625, "c": 9.287}, "sites": [["Na", "2c", 0, 0, 0.2522], ["Na", "6g", 0.0398, 0.36, 0.0912], ["Na", "6g", 0.0663, 0.6901, 0.4088], ["Mn", "2d", "1/3", "2/3", 0.7379], ["O", "1a", 0, 0, 0], ["O", "2d", "1/3", "2/3", 0.9615], ["O", "6g", 0.0525, 0.6953, 0.6625]], "relaxed_in": "r²SCAN+U (U = 1.7 eV on Mn)", "starting_structure": "a measured one from the Crystallography Open Database"}, "values": {"anisotropy_constant_MJ_per_m3": -0.0001, "anisotropy_energy_meV_per_magnetic_atom": -0.0001, "easy_plane_at_right_angles_to": "c", "direction_is_clear_of_the_known_error": false, "spin_magnetisation_T": 0.33, "orbital_moments_μB": {"spins along c": {"Mn": 0.002}, "spins along a": {"Mn": 0.002}}}, "ground_state": {"method": "r²SCAN+U", "program": "dft", "energy_above_hull_meV_per_atom": 0, "magnetic_order": "ferromagnetic"}, "notes_on_the_results": {"notes": ["Spin–orbit coupling is added to the collinear state by second variation. In r²SCAN the spin moments within atomic spheres are Mn 3.95, O2 0.07, O3 0.07 μB. This calculation leaves out the U, so its moments and gap differ from the ground state's. Without spin–orbit coupling, and on a rough k-mesh, the gap is about 0.7 eV.", "The spins come out lying in the plane at right angles to c. Along c they cost 0.0001 meV per magnetic atom more, so K = −0.0001 MJ/m³. K is too near its error, so which direction is easier isn't settled.", "In meV per magnetic atom, the energy along a less that along c is made of −0.0023 from spin–orbit coupling in second variation and +0.0023 from the dipolar fields between the atoms (without a sample's shape). Half the change in each element's spin–orbit energy is Na +0.0002, Mn −0.0019, O −0.0005. That splits what two elements cause together equally between them, and would add up to the first part if second order were exact.", "Orbital moments are means over a site's atoms, projected on orthogonalised (Löwdin) atomic orbitals, in second variation, and positive where parallel to the atom's spin.", "The anisotropy field 2|K|/M would be 0.0004 T, but no field, magnetic hardness or energy product is given as a value, since K's sign isn't settled.", "The dipolar part is summed over the spin density of the run without spin–orbit coupling. It leaves out each atom's field on itself, taking an atom to be all the points that lie nearest to it. With touching spheres as the atoms, it would be +0.0020 meV per magnetic atom, in place of +0.0023.", "In its projected form, r²SCAN sees the spin density only along the direction that is being tested, so a tilt of the spins away from that direction has no exchange field.", "The finest k-mesh has 384 points, with a smearing of 0.05 eV. The directions are compared by their free energies at that smearing. The PAW data and the cutoff, of 594 eV, are the defaults of the DFT code."]}, "run_times": {"this_property": ["r²SCAN single point, 2 runs (25 atoms, spin-polarised): 36 s (24 k-points) and 39 s (48 k-points) on 4 vCPUs (Intel Xeon).", "NumPy and SciPy, dipolar sum over the spin density: 39 s on 4 vCPUs (Intel Xeon).", "r²SCAN single point with force-theorem magnetic anisotropy, continued from the converged state (25 atoms, 48 k-points, 384-point k-mesh for the non-self-consistent bands, spin-polarised): 7.9 min on 4 vCPUs (Intel Xeon).", "Together these used 39 vCPU-minutes."]}}